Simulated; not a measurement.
{"formula": "BaAg2O2", "space_group": "I4_1/amd", "property": "refractive index and optical absorption", "method": {"name": "r²SCAN by independent particles, moved to HSE06's gap, without excitons, local fields, phonons or spin–orbit coupling", "program": "dft", "known_error": "In our tests on 54 crystals with direct gaps over 1.2 eV, it missed the refractive index measured below the gap by 3% on average, while Abbe numbers were about a quarter too high, and absorption near the edge was often only half the measured."}, "notes": ["The onsets share the error of HSE06's gap. In our tests on 80 compounds of Cu or Ag, HSE06 missed the measured gap by 0.35 eV on average, and was usually too narrow.", "The remaining notes are on the crystal's structure and ground state.", "r²SCAN puts Cu's and Ag's filled d levels too high, so such a compound's gap is typically 0.8 to 1.5 eV too narrow, and can close."], "caution": "Some of these results are doubtful; see the notes after them.", "values": {"refractive_index_at_long_wavelengths": 2.25, "electronic_permittivity": 5.05, "refractive_index_at_589_nm": 2.36, "birefringence_at_long_wavelengths": 0.013, "birefringence_at_589_nm": 0.003, "abbe_number": 14, "onset_of_direct_absorption_at_1_per_μm_eV": 3.48, "onset_above_band_gap_eV": 0.42, "onset_of_direct_absorption_at_10_per_μm_eV": 3.61, "direct_absorption_at_589_nm_per_μm": 0, "efficiency_of_an_ideal_solar_cell_0.5_μm_thick_by_direct_absorption_percent": 1.5}, "structure": {"origin_choice": 2, "cell": {"a": 5.856, "c": 10.813}, "sites": [["Ag", "8c", 0, 0, 0], ["Ba", "4b", 0, 0.25, 0.375], ["O", "8e", 0, 0.25, 0.1363]], "relaxed_in": "r²SCAN", "starting_structure": "a calculated one from the Materials Project"}, "ground_state": {"method": "r²SCAN", "program": "dft", "energy_above_hull_meV_per_atom": 17, "magnetic_order": "none"}, "notes_on_the_results": {"notes": ["Every transition is moved up by 0.89 eV, which makes the least direct gap 3.06 eV, as in HSE06. That is also its band gap.", "The transition across r²SCAN's least direct gap, at Γ, is forbidden or nearly so: its Kane energy 2|p|²/m is under 0.01 eV. The first transition at that point whose mean Kane energy is 1 eV or more lies 0.43 eV higher.", "Direct absorption that is under 1 per μm, but can still matter in a thick piece, begins at the least direct gap of 3.06 eV.", "Some polarisation reaches 1 per μm at 3.47 eV, and at 3.59 eV all of them do, a spread of 0.12 eV. By axis, it is first reached at 3.47 eV across c and 3.59 eV along c.", "Up to 10 eV, the mean ε₂, smoothed, has peaks of 7.5 at 5.3 eV and 3.7 at 9.1 eV.", "Sunlight (AM1.5G) offers 1.6 mA/cm² above the band gap of 3.06 eV, of which a film 500 nm thick on a mirror, with no reflection at its front, absorbs 0.6. With only the radiative loss of a perfect absorber with that gap, a film's efficiency would be 1.5%.", "Spin–orbit coupling, which is left out, narrows the band gap by 0.08 eV, and may move the onsets by as much."]}, "run_times": {"this_property": ["HSE06 single point with band energies (10 atoms, 75 k-points, bands at 4 k-points): 29 s on 16 vCPUs (AMD EPYC).", "r²SCAN single point with independent-particle optics, 2 runs (10 atoms, 5×5×5 k-mesh): 10 s (1 k-point for the optics, 27 empty bands) and 72 s (47 empty bands) on 4 vCPUs (AMD EPYC).", "Together these used 13 vCPU-minutes."]}}